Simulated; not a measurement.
{"material": "amorphous SiO₂/largely crystalline HfO₂ with an oxide layer of 50% Ho and 50% Tl", "family": "dipole layers between amorphous silica and largely crystalline hafnia", "design": {"dopant": "Ho", "codopant": "Tl", "share": 50}, "added_cations_1e14_per_cm2": {"Ho": 3.63, "Tl": 3.63}, "method": "Learned potentials made this structure. NEP89 quenched the two films, and PET-MAD relaxed them, and then, with every mass set to 25 u, melted the middle of the stack at 5000 K, held it at 3200 K for 4.5 ps, cooled it to 1400 K in 9 ps and then to 100 K, and relaxed it. r²SCAN in our DFT code at 500 eV (PAW, Γ point, dipole correction) then relaxed it for up to 12 steps, towards 0.12 eV/Å. Atoms tagged 0 stayed where the potentials put them, and those tagged 2 moved as one body. The undoped stacks' and crystalline oxides' values were calculated beforehand in our DFT code, with the same PAW files. A threshold shift is the vacuum step of a blank, which is the same stack with a layer of HfO₂, less this stack's. The learned potential is poor for open 4f shells, so it melted Y in place of Ho, and only the DFT relaxation tells the two apart. There Ho is trivalent, with its 4f electrons held in the core, so their levels are left out of the gap.", "check_against_measurements": "This method missed its check: for six elements, differences between mean shifts were 0.32 V off, where 0.25 was allowed and predicting no change gives 0.44. That supports a large change's direction, and not its size. The other quantities are unchecked. No measured shift was compared for Ho. No measured shift was compared for Tl.", "limits": "There is no silicon channel, gate metal or fixed charge, and the layer was put at the interface by hand. The potentials have no explicit long-range electrostatics. PET-MAD's energies favour large dipoles more than r²SCAN's do, so it probably exaggerates differences between layers. The slab's free faces can set its gap. The melt's height is fixed by an assumed volume for each oxide, which the added thickness mostly repeats.", "note": "This is one small glass. Its step scatters from glass to glass by 0.6 to 1.2 V, depending on the layer, so only the mean of many is a prediction. A state's shares are as our DFT code divides it among the atoms, and another division would give other shares.", "caution": "Some of these results are doubtful; see the notes after them.", "zero_of_the_shifts": "The blank only adds HfO₂ to HfO₂, which should shift nothing, yet its vacuum step lies 0.26 ± 0.05 V from that of the stack with no layer, for an unknown cause. So the zero of these shifts is unsure by about that much, and those from the blank were mostly more negative than the measured ones.", "threshold_shift_of_all_cells_V": {"mean": -0.807, "standard_error": 0.076, "cells": 126, "mean_from_the_stack_with_no_layer": -0.536}, "r2SCAN": {"vacuum_step_hafnia_less_silica_eV": -1.372, "slab_gap_eV": 3.566, "highest_filled_state_shares": {"O": 0.63, "Si": 0.01, "Hf": 0.03, "Tl": 0.33, "Ho": 0.01}, "lowest_empty_state_shares": {"O": 0.33, "Si": 0.01, "Hf": 0.04, "Tl": 0.57, "Ho": 0.06}, "threshold_shift_V": -0.419, "largest_force_left_eV_per_angstrom": 0.104, "dopants": {"Ho": {"effective_coordination_number": 5.65, "oxygen_bond_angstrom": 2.274, "share_of_its_oxygens_on_Si": 0.4, "share_of_its_oxygens_on_Hf": 0.75}, "Tl": {"effective_coordination_number": 2.54, "oxygen_bond_angstrom": 2.549, "share_of_its_oxygens_on_Si": 0.46, "share_of_its_oxygens_on_Hf": 0.54}}, "Si_O_Si_bridges": 43, "oxygens_on_one_Si": 11, "O_O_bonds": 0}, "structure_from_the_learned_potentials": {"cell_angstrom": [10.5, 10.5, 29.0], "elements": "O O Si O Si O Si O O O O Si O Si O O Si O O O O O O Si O O O O Si O O O Si Si Si O O Si O O Si O Si O O Si Si O O Si O Si Si O Si Si O O O O O O O O O O O Si O O Si Si Hf O O Hf O Hf Hf O O O O O O Hf O Hf O O O O O Hf Hf O Hf Hf O O Hf Hf O O Hf Hf Hf O O Hf O Hf O O O O O O Hf Hf O O O Hf O Hf O O O O O O O O O O O O Hf O O O Hf Hf Tl O Ho Ho O O O O Tl Ho O Ho Tl O Tl O", "tags": "1110001100010010101011111100111101111010010011000101000010111001101101012222221122122222112122221221112112112121112222121212112111211111211211211111111111111111", "positions_angstrom": [[1.51, 0.754, 15.865], [3.802, 5.567, 9.98], [0.937, 7.673, 11.229], [10.055, 2.446, 9.022], [4.059, 4.326, 6.072], [10.076, 6.903, 7.864], [5.154, 6.27, 10.553], [7.497, 2.791, 10.35], [9.13, 8.247, 5.985], [6.52, 6.773, 7.827], [8.006, 0.011, 5.917], [5.024, 7.836, 13.143], [5.602, 4.932, 6.006], [1.937, 6.441, 5.764], [1.42, 7.388, 9.736], [5.473, 0.71, 6.654], [8.793, 9.279, 10.814], [7.048, 4.171, 8.059], [8.849, 5.039, 10.426], [9.766, 10.467, 7.77], [8.945, 0.266, 10.188], [5.515, 7.72, 9.879], [2.27, 8.401, 11.81], [3.117, 1.431, 9.584], [3.894, 2.886, 9.763], [10.27, 8.793, 11.234], [3.003, 5.303, 5.226], [2.064, 6.485, 7.389], [8.932, 9.288, 16.266], [9.406, 4.807, 13.275], [1.646, 4.144, 9.25], [9.093, 7.624, 13.692], [3.913, 1.186, 6.499], [8.02, 8.761, 13.639], [7.494, 4.25, 9.756], [0.042, 9.244, 16.421], [4.457, 9.51, 16.088], [9.46, 9.825, 6.28], [6.322, 5.21, 10.353], [7.665, 1.368, 8.112], [1.809, 9.397, 6.022], [8.098, 8.157, 9.855], [6.841, 5.403, 7.004], [6.835, 9.361, 8.031], [7.928, 9.502, 12.185], [0.727, 3.017, 9.956], [6.793, 7.977, 8.886], [0.389, 10.054, 5.496], [3.007, 0.001, 5.789], [3.191, 9.77, 11.934], [3.948, 2.685, 5.78], [3.264, 4.301, 9.124], [1.074, 7.456, 8.225], [0.328, 6.162, 5.459], [9.141, 1.09, 8.786], [9.542, 6.713, 6.337], [4.66, 9.202, 12.369], [3.537, 4.511, 7.553], [3.551, 0.171, 10.556], [2.538, 0.024, 13.2], [0.422, 6.249, 11.773], [3.166, 1.264, 7.944], [1.465, 8.93, 7.584], [0.246, 3.583, 11.386], [5.041, 6.574, 12.143], [2.218, 7.992, 5.26], [8.342, 9.883, 14.817], [7.498, 10.466, 18.688], [8.254, 5.712, 6.224], [1.628, 1.681, 10.193], [6.946, 0.243, 7.16], [9.866, 4.958, 11.747], [9.76, 8.925, 23.337], [2.757, 2.427, 21.768], [8.006, 4.831, 23.763], [8.009, 1.017, 22.248], [9.755, 2.43, 21.765], [4.508, 1.017, 22.251], [2.847, 5.856, 15.298], [6.142, 4.112, 18.075], [2.757, 7.675, 21.751], [1.008, 10.069, 23.769], [2.585, 9.425, 17.776], [8.012, 10.074, 23.769], [9.759, 5.148, 21.949], [6.259, 8.926, 23.341], [6.257, 10.402, 21.959], [1.01, 6.263, 22.231], [10.333, 1.959, 17.802], [6.245, 6.695, 18.125], [4.505, 10.073, 23.774], [6.399, 1.212, 18.233], [9.764, 7.676, 21.749], [2.759, 3.681, 23.349], [6.258, 3.684, 23.344], [8.006, 2.388, 23.72], [4.514, 5.324, 18.481], [9.757, 3.682, 23.347], [9.76, 10.402, 21.953], [6.478, 8.13, 13.916], [1.166, 5.382, 18.363], [9.658, 7.754, 19.694], [4.51, 2.386, 23.725], [1.166, 5.009, 16.347], [6.097, 8.006, 19.687], [1.009, 1.016, 22.247], [9.863, 2.498, 19.647], [8.079, 1.115, 19.955], [1.008, 7.627, 23.707], [0.899, 0.171, 17.823], [1.009, 4.825, 23.765], [2.54, 8.225, 19.511], [0.991, 6.68, 20.123], [2.62, 1.374, 18.164], [6.258, 5.149, 21.943], [8.011, 7.633, 23.702], [6.254, 2.428, 21.764], [2.76, 5.146, 21.951], [7.874, 5.334, 18.198], [8.009, 6.266, 22.229], [4.496, 5.916, 16.448], [4.51, 4.83, 23.765], [0.593, 9.137, 19.299], [2.758, 8.924, 23.339], [0.992, 1.259, 20.137], [6.204, 2.69, 19.611], [1.004, 2.382, 23.722], [4.351, 9.058, 19.69], [0.883, 3.866, 19.666], [4.515, 3.837, 19.959], [6.26, 7.679, 21.75], [6.235, 9.394, 18.054], [4.507, 1.353, 20.042], [8.223, 3.73, 19.424], [7.953, 6.539, 20.094], [9.809, 6.308, 18.237], [4.512, 7.632, 23.702], [7.992, 9.109, 19.648], [2.807, 2.636, 19.699], [2.758, 10.4, 21.955], [4.442, 1.773, 16.436], [4.629, 6.512, 20.124], [4.509, 6.265, 22.23], [4.451, 0.215, 17.707], [6.241, 1.754, 11.869], [8.46, 4.89, 16.389], [9.83, 6.14, 15.044], [5.82, 7.842, 16.203], [2.732, 6.669, 18.25], [8.173, 7.868, 16.41], [3.127, 4.066, 14.612], [2.882, 4.046, 18.077], [0.436, 1.321, 13.143], [2.505, 2.659, 16.226], [4.056, 7.46, 14.377], [2.34, 9.272, 15.225], [8.874, 2.5, 15.783], [8.603, 10.401, 17.457], [5.687, 3.503, 15.211], [1.428, 7.227, 14.909]]}, "structure_after_r2SCAN": {"cell_angstrom": [10.5, 10.5, 29.0], "elements": "O O Si O Si O Si O O O O Si O Si O O Si O O O O O O Si O O O O Si O O O Si Si Si O O Si O O Si O Si O O Si Si O O Si O Si Si O Si Si O O O O O O O O O O O Si O O Si Si Hf O O Hf O Hf Hf O O O O O O Hf O Hf O O O O O Hf Hf O Hf Hf O O Hf Hf O O Hf Hf Hf O O Hf O Hf O O O O O O Hf Hf O O O Hf O Hf O O O O O O O O O O O O Hf O O O Hf Hf Tl O Ho Ho O O O O Tl Ho O Ho Tl O Tl O", "tags": "1110001100010010101011111100111101111010010011000101000010111001101101012222221122122222112122221221112112112121112222121212112111211111211211211111111111111111", "positions_angstrom": [[1.15, 0.934, 15.558], [3.754, 5.613, 9.924], [0.855, 7.702, 11.234], [10.055, 2.446, 9.022], [4.059, 4.326, 6.072], [10.076, 6.903, 7.864], [5.106, 6.284, 10.512], [7.461, 2.815, 10.374], [9.13, 8.247, 5.985], [6.52, 6.773, 7.827], [8.006, 0.011, 5.917], [4.815, 7.895, 13.014], [5.602, 4.932, 6.006], [1.937, 6.441, 5.764], [1.346, 7.395, 9.748], [5.473, 0.71, 6.654], [8.735, 9.285, 10.772], [7.048, 4.171, 8.059], [8.801, 5.068, 10.37], [9.766, 10.467, 7.77], [8.939, 0.272, 10.175], [5.513, 7.734, 9.869], [2.191, 8.438, 11.787], [3.079, 1.473, 9.563], [3.861, 2.92, 9.757], [10.196, 8.831, 11.268], [3.003, 5.303, 5.226], [2.064, 6.485, 7.389], [8.609, 9.464, 16.057], [9.258, 4.838, 13.215], [1.611, 4.175, 9.231], [8.84, 7.716, 13.552], [3.913, 1.186, 6.499], [7.756, 8.836, 13.489], [7.449, 4.258, 9.745], [-0.285, 9.397, 16.165], [4.143, 9.704, 15.845], [9.46, 9.825, 6.28], [6.269, 5.214, 10.345], [7.665, 1.368, 8.112], [1.809, 9.397, 6.022], [8.127, 8.127, 9.805], [6.841, 5.403, 7.004], [6.835, 9.361, 8.031], [7.714, 9.535, 12.018], [0.7, 3.056, 9.959], [6.793, 7.977, 8.886], [0.389, 10.054, 5.496], [3.007, 0.001, 5.789], [3.079, 9.835, 11.851], [3.948, 2.685, 5.78], [3.229, 4.322, 9.112], [1.074, 7.456, 8.225], [0.328, 6.162, 5.459], [9.141, 1.09, 8.786], [9.542, 6.713, 6.337], [4.556, 9.273, 12.238], [3.537, 4.511, 7.553], [3.488, 0.181, 10.471], [2.391, 0.121, 13.065], [0.329, 6.285, 11.784], [3.166, 1.264, 7.944], [1.465, 8.93, 7.584], [0.196, 3.637, 11.373], [4.895, 6.586, 12.09], [2.218, 7.992, 5.26], [8.021, 10.024, 14.604], [7.164, 10.705, 18.397], [8.254, 5.712, 6.224], [1.609, 1.734, 10.203], [6.946, 0.243, 7.16], [9.784, 4.99, 11.708], [9.385, 9.185, 23.003], [2.382, 2.688, 21.434], [7.63, 5.092, 23.43], [7.634, 1.278, 21.914], [9.38, 2.69, 21.431], [4.132, 1.278, 21.918], [2.542, 6.034, 15.104], [5.791, 4.336, 17.781], [2.382, 7.936, 21.418], [0.633, 10.33, 23.435], [2.201, 9.635, 17.437], [7.636, 10.334, 23.436], [9.384, 5.409, 21.615], [5.884, 9.187, 23.007], [5.882, 10.663, 21.625], [0.635, 6.524, 21.898], [10.011, 2.235, 17.465], [5.872, 6.915, 17.865], [4.13, 10.334, 23.44], [6.067, 1.439, 17.91], [9.388, 7.936, 21.415], [2.384, 3.941, 23.016], [5.883, 3.945, 23.011], [7.631, 2.648, 23.387], [4.162, 5.535, 18.188], [9.382, 3.942, 23.013], [9.385, 10.663, 21.619], [6.25, 8.179, 13.803], [0.803, 5.584, 18.061], [9.306, 7.986, 19.363], [4.135, 2.646, 23.391], [0.797, 5.13, 16.065], [5.739, 8.258, 19.374], [0.633, 1.277, 21.913], [9.508, 2.744, 19.31], [7.718, 1.362, 19.641], [0.633, 7.888, 23.373], [0.505, 0.395, 17.517], [0.634, 5.086, 23.431], [2.194, 8.421, 19.152], [0.648, 6.909, 19.784], [2.242, 1.57, 17.867], [5.883, 5.41, 21.61], [7.636, 7.894, 23.369], [5.878, 2.689, 21.431], [2.385, 5.406, 21.617], [7.511, 5.562, 17.896], [7.634, 6.527, 21.896], [4.235, 6.071, 16.17], [4.135, 5.09, 23.432], [0.248, 9.353, 18.997], [2.383, 9.185, 23.006], [0.604, 1.489, 19.808], [5.856, 2.92, 19.281], [0.629, 2.643, 23.388], [3.983, 9.315, 19.297], [0.53, 4.098, 19.382], [4.154, 4.067, 19.659], [5.885, 7.939, 21.417], [5.922, 9.631, 17.764], [4.15, 1.587, 19.698], [7.871, 3.973, 19.121], [7.599, 6.786, 19.764], [9.468, 6.507, 17.916], [4.137, 7.893, 23.369], [7.642, 9.355, 19.378], [2.445, 2.858, 19.373], [2.383, 10.661, 21.622], [4.043, 2.002, 16.16], [4.19, 6.8, 19.792], [4.134, 6.525, 21.896], [4.099, 0.438, 17.429], [6.176, 1.746, 11.854], [8.102, 5.095, 16.102], [9.586, 6.26, 14.886], [5.492, 8.043, 15.981], [2.362, 6.88, 17.836], [7.813, 8.081, 16.277], [2.796, 4.251, 14.389], [2.524, 4.254, 17.774], [0.116, 1.179, 12.949], [2.088, 2.858, 15.957], [3.779, 7.614, 14.205], [2.047, 9.436, 15.052], [8.51, 2.79, 15.34], [8.333, 10.625, 17.22], [5.253, 3.63, 14.849], [1.141, 7.413, 14.728]]}, "notes_on_the_results": {"known_limit": "Where our DFT code holds a lanthanide's 4f shell in the core, it uses pslibrary's PAW files with an added f projector. That projector was set by agreement with VASP, so a repeat in VASP isn't wholly independent. "}, "run_times": ["melt and quench of 2 cells with the learned potential PET-MAD, 64 runs (160 atoms): 2,707 to 10,926 s each on 4 vCPUs (AMD EPYC, Intel Xeon).", "r²SCAN relaxation in our DFT code, 126 runs (160 atoms): 123 to 1,698 s each on 16 vCPUs (AMD EPYC, Intel Xeon).", "HSE06 single point in our DFT code, 4 runs (160 atoms): 469 to 783 s each on 16 vCPUs (AMD EPYC, Intel Xeon)."]}